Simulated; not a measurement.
{"formula": "Y4AuTe", "space_group": "Pnma", "property": "relaxed structure and formation energy", "method": {"name": "r²SCAN", "program": "our DFT code", "known_error": "On alloys and other crystals with few anions or none in our tests, it missed measured formation enthalpies by 0.05 eV per atom and volumes by 1.5% on average. Its competing phases and elements may have used any of our builds. Put on one zero, their energies agreed within 0.13 meV per atom in nine of ten, but about one magnetic run in fifty ended in another state."}, "notes": ["The values with spin–orbit coupling rest on a further run, with no atom moved and the spins started along c. All the others leave it out. In our tests on six compounds, our DFT code and VASP differed by 0.01 eV per atom on average in the coupling's effect on the formation energy.", "The hull is built from a list of measured and predicted phases of these elements, in the same method. Most of those were relaxed by a learned potential and then loosely by DFT, which in a few left the potential's cell as it was.", "In our tests the cohesive energies of 22 transition metals missed by 0.4 eV per atom on average, and a compound carries its elements' errors in proportion.", "The states at the Fermi level are averaged over about 0.1 eV.", "A label such as Y1 counts that element's sites, in the structure's order.", "The formation energy is relative to hcp Y (ferromagnetic in r²SCAN, unlike the real metal; the moments lower that metal by about 40 meV per Y atom), fcc Au and trigonal Te.", "Our list of phases has no other structure of this formula, so none was compared.", "r²SCAN can give a metal moments that are too large, or that the real one lacks, and can choose the wrong order."], "caution": "Some of these results are doubtful; see the notes after them.", "values": {"formation_energy_eV_per_atom": -0.844, "energy_above_hull_meV_per_atom": 44, "cohesive_energy_eV_per_atom": 4.54, "band_gap_eV": 0.0, "states_at_fermi_level_per_eV_per_atom": 0.68, "unenhanced_sommerfeld_coefficient_mJ_per_K2_per_mol_of_atoms": 1.61, "density_g_per_cm3": 6.83, "volume_Å3_per_atom": 27.54, "magnetic_order": "ferromagnetic", "kind_of_order_is_decided_in_this_method": false, "net_moment_μB_per_formula_unit": 0.96, "formation_energy_with_spin_orbit_eV_per_atom": -0.858, "band_gap_with_spin_orbit_eV": 0.0, "states_at_fermi_level_with_spin_orbit_per_eV_per_atom": 0.7, "dimensions_of_bonding": 3, "is_polar": false, "nearest_neighbours_Å": {"Y–Au": 2.93, "Y–Te": 3.17}, "neighbours": {"Y1": "4 Te (2 at 3.21 and 2 at 3.28 Å), 6 Y (2 at 3.51 and 4 at 3.61 Å) and 1 Au at 3.71 Å", "Y2": "3 Au (2 at 2.99 and 1 at 3.02 Å), 1 Te at 3.17 Å and 7 Y at 3.39 to 3.63 Å", "Y3": "3 Au (2 at 3.11 and 1 at 3.24 Å), 2 Te at 3.36 Å and 6 Y (2 at 3.62, 2 at 3.63 and 2 at 3.69 Å)", "Y4": "2 Au at 2.93 Å (88° apart), 2 Te at 3.27 and 3.28 Å and 7 Y (1 at 3.39, 4 at 3.61 and 2 at 3.62 Å)", "Au": "9 Y (8 at 2.93 to 3.24 and 1 at 3.71 Å)", "Te": "9 Y at 3.17 to 3.36 Å"}, "lowest_mixture_of_other_formulas": [{"formula": "Y7Au2Te2", "space_group": "Imm2", "share_of_atoms": 0.917, "formation_energy_eV_per_atom": -0.968, "structure_is_from": "the Materials Project"}, {"formula": "Y", "share_of_atoms": 0.083}], "energy_above_that_mixture_meV_per_atom": 44}, "structure": {"cell": {"a": 8.395, "b": 4.064, "c": 19.373}, "sites": [["Y", "4c", 0.0228, 0.25, 0.2167], ["Y", "4c", 0.015, 0.25, 0.9298], ["Y", "4c", 0.1281, 0.25, 0.4429], ["Y", "4c", 0.1563, 0.25, 0.6503], ["Au", "4c", 0.2429, 0.25, 0.0506], ["Te", "4c", 0.2764, 0.25, 0.8114]], "relaxed_in": "r²SCAN", "before_relaxation": {"source": "a calculated one from the Alexandria database", "space_group": "Pnma", "cell": {"a": 8.398, "b": 3.986, "c": 19.743}, "sites": [["Y", "4c", 0.0171, 0.25, 0.2173], ["Y", "4c", 0.0218, 0.25, 0.9282], ["Y", "4c", 0.1208, 0.25, 0.4402], ["Y", "4c", 0.1602, 0.25, 0.6535], ["Au", "4c", 0.2451, 0.25, 0.0493], ["Te", "4c", 0.2828, 0.25, 0.8122]]}}, "notes_on_the_results": {"notes": ["DFT reaches this structure both by itself and after a learned potential has taken the relaxation's first steps. No distortion of lower symmetry was looked for, except any that an order of spins or orbitals brings, so the crystal may be unstable against one.", "Through its 4 Te, Y1 shares edges with 8 Y, and corners with 16 Y (Y–Te–Y 66 to 142°). Through its 1 Te, Y2 shares corners with 8 Y (Y–Te–Y 66 to 141°). Through their 2 Te, Y3 and Y4 each share edges with 2 Y, and corners with 12 Y (Y–Te–Y 66 to 143°). That count leaves out Au.", "The magnetic order is undecided, since the lowest states are too close to rank with confidence."]}, "run_times": {"relaxation_and_ground_state": ["The learned potential PET-MAD, first guess at the structure, which DFT may not use (24 atoms): 13 s on 4 vCPUs (AMD EPYC).", "Our DFT code, r²SCAN single point, 2 runs (24 atoms, 16 k-points, spin-polarised): 2.2 to 2.5 min each on 4 vCPUs (Intel Xeon).", "Our DFT code, r²SCAN single point, 17 runs: from 11 s (24 atoms, 56 k-points, light settings) to 3.5 min (48 atoms, 36 k-points, spin-polarised, light settings) on 16 vCPUs, summing to 25 min.", "Our DFT code, r²SCAN relaxation, 2 runs (24 atoms, spin-polarised): 83 s (30 k-points, 5 steps) and 8.7 min (64 k-points, 8 steps) on 16 vCPUs (Intel Xeon).", "Our DFT code, r²SCAN single point with band energies (24 atoms, 140 k-points, bands at 102 k-points, spin-polarised): 3.0 min on 16 vCPUs (Intel Xeon).", "Our DFT code, r²SCAN single point with density of states (24 atoms, 30 k-points, 240-point k-mesh for the density of states, spin-polarised): 1.7 min on 16 vCPUs (AMD EPYC).", "Our DFT code, r²SCAN+SOC single point with density of states (24 atoms, 30 k-points, 240-point k-mesh for the density of states): 98 s on 16 vCPUs (AMD EPYC).", "Together these used 12 vCPU-hours."]}}